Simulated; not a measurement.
{"formula": "CoB2O4", "space_group": "C2/c", "property": "band gap", "method": {"name": "HSE06, without phonons or spin–orbit coupling", "program": "dft", "known_error": "In our tests on 44 magnetic insulators of 3d metals, HSE06 missed the measured gap, mostly an edge of absorption, by 0.7 eV on average, and was usually too wide."}, "notes": ["Whether the gap is direct is judged in the zone of the magnetic cell, which is twice as large as the crystal's primitive cell and folds its bands.", "Excitations within a partly filled d shell can absorb light far below this gap.", "The remaining notes are on the crystal's structure and ground state.", "r²SCAN+U can choose the wrong magnetic order, or give one to a crystal that really has none."], "values": {"band_gap_eV": 4.25, "gap_type": "indirect", "least_direct_gap_eV": 4.28, "sizes_of_the_largest_moments_within_atomic_spheres_μB": {"Co": 2.64}}, "structure": {"cell": {"a": 9.354, "b": 5.616, "c": 4.429, "beta": 108.42}, "sites": [["Co", "4e", 0, 0.1568, 0.25], ["B", "8f", 0.1865, 0.3922, 0.875], ["O", "8f", 0.139, 0.4131, 0.533], ["O", "8f", 0.1448, 0.1527, 0.9781]], "relaxed_in": "r²SCAN+U (U = 2.3 eV on Co)", "starting_structure": "a calculated one from the Materials Project"}, "ground_state": {"method": "r²SCAN+U", "program": "dft", "energy_above_hull_meV_per_atom": 47, "band_gap_eV": 3.14, "magnetic_order": "antiferromagnetic"}, "run_times": {"this_property": ["HSE06 single point with band energies (28 atoms, 30 k-points, bands at 1 k-point, spin-polarised): 73 s on 16 vCPUs (AMD EPYC)."]}}